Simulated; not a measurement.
{"formula": "Y6C2TeSe3", "space_group": "C2/m", "property": "optical response and colour of a metal", "method": {"name": "r²SCAN", "program": "dft", "known_error": "In our tests on 21 metals, its reflectance near 633 nm missed the measured one by 4 percentage points in the median, but by 19 to 28 in copper, TiN and AuAl₂, and in an earlier test by 38 in VN."}, "notes": ["The spectrum is that of independent particles, without local fields or spin–orbit coupling. The free electrons' damping isn't calculated, but taken as 0.1 eV. The transitions between bands are smeared by 0.1 eV, and their lifetimes, which would smooth peaks and dips, are left out.", "A reflectance is a flat surface's at normal incidence, and the colour is that of its mirror reflection in daylight. They and ε are means over polarisations. The film is free-standing and has that mean ε, and the sunlight is AM1.5G. The sphere is far smaller than the wavelength, and a value for a range is a mean over photon energy.", "The lowest plasmon is taken as the first energy at which ε₁ rises through zero with an ε₂ under 2, or under 5 if that zero is sharp. The strongest peak of energy loss can lie far higher. Over 8 eV ε₁ often grazes zero, so the plasmon can be many eV wide, and another zero could have counted. Its energy hasn't been tested against measurement."], "structure": {"cell": {"a": 17.454, "b": 3.897, "c": 8.156, "beta": 103.17}, "sites": [["Y", "4i", 0.1775, 0, 0.1374], ["Y", "4i", 0.1792, 0, 0.5624], ["Y", "4i", 0.4714, 0, 0.7187], ["C", "4i", 0.328, 0, 0.6594], ["Te", "2a", 0, 0, 0], ["Se", "2c", 0, 0, 0.5], ["Se", "4i", 0.3404, 0, 0.165]], "relaxed_in": "r²SCAN", "starting_structure": "a calculated one from the Alexandria database"}, "values": {"unscreened_plasma_energy_of_free_electrons_eV": 2.68, "least_unscreened_plasma_energy_over_polarisations_eV": 2.25, "polarisation_of_plasmon_and_onset": "in the direction in which the crystal conducts best", "lowest_plasmon_eV": 16.56, "interband_onset_eV": null, "reflectance_percent": {"450 nm": 28, "550 nm": 25, "633 nm": 26, "650 nm": 25}, "permittivity_at_633_nm": {"ε1": 6.9, "ε2": 4.5}, "interband_ε2": {"0.5 eV": 11, "0.75 eV": 7.0, "1 eV": 11, "1.25 eV": 6.0, "1.5 eV": 3.6, "2 eV": 4.6, "3 eV": 5.5, "5 eV": 8.2}, "colour_CIELAB": {"L*": 58, "a*": 3, "b*": -3, "C*": 4}, "sunlight_absorbed_by_an_opaque_piece_percent": 69, "daylight_through_a_10_nm_film_percent": 59, "width_of_hyperbolic_range_eV": 0.01, "absorption_of_a_small_sphere_in_water_um2_per_um3": {"400 to 700 nm": 10, "700 to 1350 nm": 11}, "mean_interband_ε2_from_800_to_2500_nm": 7.6}, "ground_state": {"method": "r²SCAN", "program": "dft", "energy_above_hull_meV_per_atom": 44, "magnetic_order": "none"}, "notes_on_the_results": {"notes": ["The free electrons' plasma energy is 2.68 eV (3.3 along b, 2.3 at 36° from a and 2.3 at 50° from c). The plasmon is given for light polarised in the direction in which the crystal conducts best. That polarisation's ε₁ first rises through zero at 1.38 eV, but with an ε₂ of 3.8 that is too damped to count as a plasmon. With such a loss a zero counts only if its width is under a fifth of its energy, and this one's width is 0.46 eV. The lowest zero that is sharp, or has little loss, is the plasmon at 16.56 eV.", "Up to 8 eV, the mean ε₂ of the transitions between bands has local peaks of 11 at 1.0 eV and 9.2 at 5.3 eV. For light polarised in the direction in which the crystal conducts best, the ε₂ of the transitions between bands is already over 1 at 0.3 eV, the lowest energy that is looked at, so no onset is given. A clear window, in which it stays under 1 just above the plasmon, is looked for only where the plasmon lies under 5 eV.", "At 633 nm, depending on the polarisation, the reflectance runs from 25 to 27%, a contrast of 2 points.", "Between 0.5 and 5 eV, a small sphere of it in water absorbs with its most prominent peak at 1.28 eV, where its cross-section for each volume is 17 μm² per μm³ and ε is −1.7 + 4.6i for the polarisation that absorbs most. By 5 eV that cross-section has risen further, to 33. The sphere's plasmon needs ε₁ near −3.5 and a small ε₂.", "From 0.58 eV to 1.37 eV, ε₁ is negative for one polarisation and positive for another, and that is the widest of several such stretches. But to count as hyperbolic it has to be larger in size than ε₂ in both, and no such range is 0.05 eV wide. Within that stretch it comes nearest at 0.68 eV, where ε is −15 + 15i along b and 5.8 + 5.7i at 37° from c."]}, "run_times": {"this_property": ["r²SCAN single point with independent-particle optics (12 atoms, 240 k-points, 120-point k-mesh for the optics, 176 bands, k·p interpolation between the k-points): 49 s on 16 vCPUs (AMD EPYC)."]}}